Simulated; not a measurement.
{"formula": "Zn2Co3O8", "space_group": "P-1", "property": "lattice thermal conductivity", "of": {"temperature_K": 300}, "method": {"name": "the phonons' Boltzmann equation with three-phonon, four-phonon and isotope scattering but none by spins, and wave-like tunnelling between branches, on forces from r²SCAN+U", "program": "The DFT code, phono3py 4.13 and FourPhonon 1.3, with our own scripts for the force constants", "known_error": "Our test against measurement left out runs that failed such a check."}, "notes": ["The crystal is taken as perfectly ordered, and any mixing of its elements on one kind of site, as in a solid solution, would usually lower the conductivity, and greatly if their masses differ widely.", "The forces are those of the antiferromagnetic state that was calculated, at 0 K. Heat that the spins carry is left out, and so is their scattering of phonons. That scattering would lower the lattice's part, above all where the spins are disordered. In our test at 300 K, MnF₂, MnO and MnTe, and NiO and Fe₂O₃ with a U, came out at 0.7 to 1.4 times their measured conductivities, but Cr₂O₃ at 3.4 times.", "An element's sites are numbered in the order in which the structure lists them.", "Wavevectors q are in the reciprocal axes of the conventional cell.", "The remaining notes are on the crystal's structure and ground state.", "In our tests on oxides, the gap in r²SCAN with a U missed measured ones by 0.5 eV on average, and was about as often too wide as too narrow.", "r²SCAN+U can choose the wrong magnetic order, or give one to a crystal that really has none.", "With a U, an order of the d orbitals can distort a crystal far more than it really does."], "caution": "Some of these results are doubtful; see the notes after them.", "structure": {"cell": {"a": 4.837, "b": 5.535, "c": 5.595, "alpha": 60.89, "beta": 89.37, "gamma": 78}, "sites": [["Zn", "2i", 0.1163, 0.5798, 0.705], ["Co", "1a", 0, 0, 0], ["Co", "2i", 0.4946, 0.999, 0.2539], ["O", "2i", 0.1271, 0.2226, 0.6646], ["O", "2i", 0.1298, 0.2249, 0.1171], ["O", "2i", 0.3814, 0.797, 0.0938], ["O", "2i", 0.4095, 0.7898, 0.5938]], "relaxed_in": "r²SCAN+U (U = 2.3 eV on Co)", "starting_structure": "a calculated one from the Materials Project"}, "values": {"conductivity_W_per_m_K": null}, "ground_state": {"method": "r²SCAN+U", "program": "dft", "energy_above_hull_meV_per_atom": 148, "magnetic_order": "antiferromagnetic"}, "notes_on_the_results": {"notes": ["The conductivity isn't settled, since the fitted force constants miss the cubic forces by 27.8%, where the limit is 25%. That is a failure of the fit, which in a magnet or a metal can come of the electrons changing their state as the atoms move.", "The solution itself came to 9.37 W/(m K), as a mean over directions. That and the figures below may be far off, and count as no values. The force constants were fitted to the forces in 70 randomly displaced supercells, with Born charges found by perturbation theory with PBEsol+U, on the crystal as relaxed in that, with a U of 3.32 eV on Co.", "By direction, the solution came to 12.1 W/(m K) along a, 7.02 along b and 10.4 along c, and its principal values are 5.61, 10.3 and 12.2. The lowest lies 2° from the normal to a and c.", "The heat capacity is 3.03 MJ/(m³ K). In displacements as large as classical thermal motion's, the cubic forces are 15% of the harmonic ones. The strongest bonds set that figure, which says little of a loosely held atom. Over all the modes, most of which carry little heat, the phonons' widths are on average 1.9% of their frequencies. Four-phonon collisions make 6% of the scattering of those that carry the heat.", "Half of the heat is carried by phonons below 68 cm⁻¹, and nine tenths below 241, in a spectrum that reaches 730. Half is carried by free paths of over 48 nm, in modes that hold 0.67% of the heat capacity. Half is carried by phonons that are faster than 3.8 km/s, and half by those that live longer than 10 ps. These medians follow whichever modes still carry the heat, so more scattering can raise them. Those figures are of the mean over directions. In the worst one, half of the heat is carried by modes that hold 0.21% of the heat capacity, and the carriers' velocities have a median component that way of 2.7 km/s, and their lifetimes a median of 12 ps. In the best, those are 0.37%, 3.2 km/s and 11 ps.", "By frequency, in steps of 50 cm⁻¹ from zero, the shares of the heat are 26, 47, 10, 3, 4, 3 and 2%, with 5% above 350. By branch, counted from the lowest at each wavevector, the first 6 carry 28, 33, 22, 1, 1 and 1%, and the other 33 together 15%.", "These are the 8 modes with the largest shares of the heat on this mesh of 729 wavevectors, each with its number of equivalent wavevectors, its frequency, speed and lifetime, and their joint share: branch 3 at q = (1/9, 0, 0), ×2, 55 cm⁻¹, 7.1 km/s, 38 ps, 3.8%; branch 1 at q = (0, 1/9, 0), ×2, 2 cm⁻¹, 15 km/s, 7.2 ps, 2.9%; branch 3 at q = (0, 1/9, 1/9), ×2, 54 cm⁻¹, 7.4 km/s, 28 ps, 2.7%; branch 3 at q = (0, 1/9, 0), ×2, 52 cm⁻¹, 6.5 km/s, 26 ps, 1.9%; branch 2 at q = (1/9, 0, −1/9), ×2, 43 cm⁻¹, 4.1 km/s, 68 ps, 1.9%; branch 1 at q = (1/9, 0, 0), ×2, 23 cm⁻¹, 3.7 km/s, 65 ps, 1.7%; branch 1 at q = (0, 1/9, 1/9), ×2, 25 cm⁻¹, 4.7 km/s, 43 ps, 1.7%; branch 2 at q = (1/9, 1/9, 1/9), ×2, 43 cm⁻¹, 4.2 km/s, 58 ps, 1.7%. The modes nearest Γ also stand for the longer waves that the mesh misses, so their shares, and those of the lowest frequencies, depend on the mesh.", "It would be 7% higher without four-phonon scattering, 1% higher with one isotope of each element, and 2% lower by relaxation times, which treat every collision as resisting the flow. Tunnelling between modes gives 5% of it, or 0.44 W/(m K), which is left out of the shares of the heat above. Our own correction for the longest sound waves, which phono3py's mesh samples poorly, gives 15% of the conductivity. In grains of 100 nm, whose walls scatter every phonon, it is 6.02 W/(m K), or 64% as much. That includes 0.44 W/(m K) of tunnelling, which was calculated again with the walls' scattering added to the modes' widths. Of the heat in those grains, tunnelling aside, half is carried below 85 cm⁻¹ and nine tenths below 311, and the lowest three branches carry 72%. With tunnelling, the conductivity within such a grain is 7.53 W/(m K) along a, 4.42 along b and 7.05 along c. Tunnelling isn't calculated again for the mean values without four-phonon scattering and with one isotope of each element, but is held at 0.44 W/(m K).", "By the fitted force constants, the lowest optical mode at Γ is 130 cm⁻¹, with 98% of its kinetic energy on Zn; and the lowest mode of the waves that double the cell, at q = (0, 1/2, 0), is 41 cm⁻¹, moving the atoms mostly along a, with 43% of its kinetic energy on Co (29% on Co2 and 14% on Co1), 29% on O and 27% on Zn. A mode can be low because its atoms are heavy, so these shares needn't show which atom is held most loosely.", "A separate calculation of its harmonic spectrum, by frozen waves, found no imaginary mode at its own wavevectors.", "The remaining notes are on the crystal's structure and ground state.", "The crystal's relaxation began in space group C2/m with 13 atoms in the primitive cell, and didn't keep that symmetry.", "Another structure of this formula, one from the Materials Project in space group P6_3mc, lies 35 meV per atom below the crystal."]}, "run_times": {"this_property": ["Drawing of randomly displaced supercells: 4 s on 4 vCPUs (Intel Xeon).", "r²SCAN+U single point, 74 runs (spin-polarised): from 42 s (78 atoms, 2×2×2 k-mesh) to 7.8 min (78 atoms, 3×3×3 k-mesh) on 16 vCPUs, summing to 3.3 h.", "PBEsol+U single point, 4 runs (26 atoms, spin-polarised): from 8 s (40 k-points) to 53 s (168 k-points) on 16 vCPUs, summing to 94 s.", "PBEsol+U search for the lowest filling of the orbitals (26 atoms, 12 k-points, spin-polarised, light settings): 2.4 min on 4 vCPUs (Intel Xeon).", "PBEsol+U relaxation (26 atoms, 75 k-points, spin-polarised, 8 steps): 32 s on 16 vCPUs (AMD EPYC).", "PBEsol+U single point with band energies, 3 runs (26 atoms, 168 k-points, spin-polarised): from 29 s (bands at 30 k-points) to 51 s (bands at 275 k-points) on 16 vCPUs (AMD EPYC), summing to 1.9 min.", "PBEsol+U DFPT permittivity and Born charges with their ground state (26 atoms, 168 k-points, further k-points of its own for the field's response, spin-polarised): 14 min on 16 vCPUs (AMD EPYC).", "phono3py and FourPhonon, phonon Boltzmann transport with three-phonon scattering and randomly sampled four-phonon processes, after a fit of force constants to given forces (13 atoms, 729 three-phonon q-points): 8.6 min on 16 vCPUs (AMD EPYC).", "Together these used 60 vCPU-hours."]}}